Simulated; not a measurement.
{"formula": "ZnSnSbP", "space_group": "Cc", "property": "spontaneous polarisation and its reversal", "method": {"name": "r²SCAN+rVV10, with a search for a non-polar structure from which the Berry phase could be followed, at 0 K", "program": "The DFT code, with our own scripts for that search", "known_error": "The error of these figures isn't known, since our tests against measurement counted no such run."}, "notes": ["Of six far references that were found, DFT was given only the two that a learned potential, PET-OMat, chose after relaxing each itself. No value here is the potential's.", "References were sought only in the crystal's primitive cell. An antipolar order that needs a larger cell wasn't tried, and could lie far lower, even below the crystal.", "The search can miss a real ferroelectric, as in our tests it did NaNO₂, which reverses by turning its groups.", "The values leave out spin–orbit coupling.", "The remaining notes are on the crystal's structure and ground state.", "Without spin–orbit coupling, a narrow gap in r²SCAN+rVV10 of a compound of Sb, Te, Hg or Tl can be too wide as well as too narrow."], "caution": "Some of these results are doubtful; see the notes after them.", "values": {"spontaneous_polarisation_μC_per_cm2": null, "switching_barrier_upper_bound_meV_per_atom": null, "polar_well_depth_upper_bound_meV_per_atom": null, "ideal_switching_field_upper_bound_MV_per_cm": null}, "structure": {"cell": {"a": 8.429, "b": 8.431, "c": 7.268, "beta": 125.34}, "sites": [["Zn", "4a", 0, 0.1494, 0], ["Sn", "4a", 0.0378, 0.3886, 0.5008], ["Sb", "4a", 0.1316, 0.1097, 0.7513], ["P", "4a", 0.1564, 0.3652, 0.2499]], "relaxed_in": "r²SCAN+rVV10", "starting_structure": "a calculated one from the Open Quantum Materials Database"}, "ground_state": {"method": "r²SCAN+rVV10", "program": "dft", "energy_above_hull_meV_per_atom": 24, "magnetic_order": "none"}, "notes_on_the_results": {"notes": ["This run failed a check, so its figures are only in these notes, as calculated, and aren't given as values. The non-polar structure that was found is so distant that, without a firm path to it, it says little of the polar well.", "No polarisation or barrier is given. The reference is a non-polar structure halfway to the reversed crystal, but it has no gap, or one under 0.15 eV, in r²SCAN+rVV10 (whose gaps are usually too narrow). Each atom is taken straight to a nearby place of its kind in the reversed copy, so routes on which a group turns far, and most on which layers slide, aren't tried.", "Relaxed with its symmetry held, the reference has space group P-1, and came out 279 meV per atom above the crystal.", "With its own axes and origin, it has a = 5.624 Å, b = 5.902 Å, c = 6.206 Å, alpha = 102.51°, beta = 94.34° and gamma = 104.28°, with Zn at 1a (0, 0, 0), Zn at 1e (0.5, 0.5, 0), Sn at 1b (0, 0, 0.5), Sn at 1g (0, 0.5, 0.5), Sb at 2i (0.4844, 0.9235, 0.7511) and P at 2i (0.113, 0.4147, 0.085).", "The search found only far references, which take a large shear, or a shift of over 1.2 Å for some atom or 0.56 Å as a root mean square. A real crystal may well not switch by so long a route."]}, "run_times": {"this_property": ["The learned potential PET-OMat, screening of polarisation-switching paths (8 atoms, 6 paths): 35 s on 4 vCPUs (AMD EPYC).", "r²SCAN+rVV10 relaxation, 4 runs (8 atoms): from 28 s (216 k-points, 8 steps) to 60 s (100 k-points, 25 steps) on 16 vCPUs (Intel Xeon), summing to 2.7 min.", "r²SCAN+rVV10 single point, 2 runs (8 atoms): 16 s (480 k-points) and 20 s (486 k-points) on 16 vCPUs (Intel Xeon).", "Together these used 55 vCPU-minutes."]}}